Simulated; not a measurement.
{"formula": "ZnSiP2", "space_group": "I-42d", "property": "the electronic and static permittivities, Born charges and optical vibrations at Γ", "method": {"name": "a repeat of the dielectric response, starting from the crystal as relaxed in r²SCAN", "program": "VASP 6.6.1", "run_in": "r²SCAN", "the_first_calculation_was_run_in": "r²SCAN", "as_run": ["VASP calculated the response to a field from finite fields, and the vibrations at Γ from displacements in r²SCAN, for the crystal as our DFT code relaxed it."], "by_quantity": ["birefringence: r²SCAN, of the electrons alone, at long wavelengths; in size", "refractive index: r²SCAN, of the electrons alone, at long wavelengths"], "the_first_calculation_in_general": "Perturbation theory gives the electronic permittivity and, except in most magnets, the Born charges. Where it can't take the ground state's functional, another stands in. Harmonic vibrations give the ions' part. Against measurements, r²SCAN's electronic permittivity was typically 5% off (HSE06's 2%), at worst 31% high or 66% low, and the top frequency 3%. Across 120 crystals, r²SCAN's static permittivity was typically 4% off below 20, and 21% above. Our DFT code gives the electrons' response and force constants. A repeat uses VASP. Our own scripts take slopes where runs give only forces or Berry phases, impose symmetry and sum rules, find the modes, and apply Gonze and Lee's formulas.", "caveats": ["VASP's response to a field is on a fixed k-mesh, and unlike our DFT code's has no test of its own error."]}, "notes": ["VASP calculated the response to a field from finite fields, and the vibrations at Γ from displacements in r²SCAN, for the crystal as our DFT code relaxed it.", "VASP's response to a field is on a fixed k-mesh, and unlike our DFT code's has no test of its own error. We set its finite fields up to 2.5 times as strong as those from which VASP warns of tunnelling."], "structure": {"cell": {"a": 5.378, "c": 10.466}, "sites": [["Zn", "4a", 0, 0, 0], ["Si", "4b", 0, 0, 0.5], ["P", "8d", 0.2668, 0.25, 0.125]], "relaxed_in": "r²SCAN", "starting_structure": "a calculated one from the Open Quantum Materials Database"}, "values": {"electronic_permittivity": 9.38, "static_permittivity": 11.1, "refractive_index": 3.063, "birefringence": 0.021, "lowest_optical_vibration_at_Γ_in_cm⁻¹": 109, "highest_vibration_at_Γ_without_the_longitudinal_shift_in_cm⁻¹": 486, "highest_vibration_at_Γ_with_the_longitudinal_shift_in_cm⁻¹": 511}, "notes_on_the_results": {"notes": ["Electronic permittivity ε∞, with the ions held: 9.34 in the plane of a and b and 9.47 along c, with a mean of 9.38. Well below the gap and above the vibrations, the mean gives a refractive index of 3.063, and the birefringence is 0.021, with the higher index for a field along c.", "Born charges in e, as means over directions: Zn +1.65, Si +2.18, P −1.91 (principal values −2.10, −1.86 and −1.78).", "Static permittivity, with the ions free and the cell held: 11.1 in the plane of a and b and 11.2 along c, with a mean of 11.1. Of the 1.75 that the ions add to the mean, 0.60 comes from the vibration at 486 cm⁻¹ (kinetic energy 56% Si and 44% P), 0.29 from that at 347 cm⁻¹ (81% P and 14% Zn) and 0.28 from that at 486 cm⁻¹ (54% P and 46% Si). The lowest vibration that adds 0.1 or more is at 189 cm⁻¹ (36% Zn, 33% P and 31% Si), and adds 0.20. The polar vibrations' mean frequency, weighted by what each adds and taken over inverse squares, is 336 cm⁻¹.", "Optical vibrations at Γ, without the longitudinal shift, in cm⁻¹: 109* (×2), 135, 151*, 189* (×2), 262* (×2), 326* (×2), 327, 335, 337, 347*, 386, 456* (×2), 463, 486* (×2), 486*. Those marked * are infrared-active. The lowest one's kinetic energy is 75% Zn and 21% P, and the highest one's 54% P and 46% Si. With the field that a long polar wave brings, the highest frequency in any direction is 511 cm⁻¹, and that vibration's kinetic energy is 56% Si and 43% P."]}, "run_times": {"this_calculation": ["VASP, r²SCAN finite-field permittivity and Born charges with their ground state (8 atoms, 5×5×5 k-mesh): 27 min on 16 vCPUs (Intel Xeon).", "VASP, r²SCAN forces in one displaced cell for Γ phonons, 12 runs (8 atoms, 5×5×5 k-mesh): 43 s to 2.8 min each on 16 vCPUs, summing to 16 min.", "Together these used 11 vCPU-hours."]}}